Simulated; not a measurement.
{"formula": "SrCaAu4Sn2", "space_group": "R-3m", "property": "Bader charges", "method": {"name": "r²SCAN, with Bader's analysis of the density", "program": "our DFT code", "known_error": "In our tests on over 100 crystals, our DFT code's and VASP's mean charges of an element differed by 0.01 e in the median, and by about 0.3 e at most, in perchlorates, where our DFT code's match a calculation with all the electrons."}, "notes": ["Sites are numbered by element in the order of the structure's list, and are given only where an element's atoms differ by 0.05 e or more.", "A Bader charge is not an oxidation state: in a salt it's usually smaller, and in an alloy it also counts how the atoms share the space.", "Our own script averages the atoms' charges, and gives any maximum of the density on a bond between two like atoms of a non-metal or metalloid to those atoms.", "Electrons between the atoms, as in an electride, count as an atom's unless the density has a maximum there.", "The values leave out spin–orbit coupling."], "structure": {"cell": {"a": 4.904, "c": 26.599}, "sites": [["Sr", "3a", 0, 0, 0], ["Ca", "3b", 0, 0, 0.5], ["Au", "6c", 0, 0, 0.1285], ["Au", "6c", 0, 0, 0.3909], ["Sn", "6c", 0, 0, 0.2447]], "relaxed_in": "r²SCAN", "starting_structure": "a calculated one from the Alexandria database"}, "values": {"mean_charges_e": {"Sr": 1.43, "Ca": 1.4, "Au": -0.88, "Sn": 0.34}, "charges_of_unlike_sites_e": {"Au1": -0.83, "Au2": -0.93}, "mean_basin_volumes_Å3": {"Sr": 18.2, "Ca": 12.2, "Au": 26.9, "Sn": 23.4}}, "ground_state": {"method": "r²SCAN", "program": "our DFT code", "energy_above_hull_meV_per_atom": 84, "magnetic_order": "none"}, "run_times": {"this_property": ["Our DFT code, r²SCAN single point with Bader charges (8 atoms, 500 k-points): 19 s on 4 vCPUs (AMD EPYC)."]}}